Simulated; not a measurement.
{"film": "amorphous MgSiO₃", "guest": "Ru", "charge": "+1", "method": "Plane-wave PAW DFT in our DFT code, at Γ, in fixed periodic cells with one added atom of the guest. Many starts were proposed by a learned potential, and r²SCAN found every structure here, with a cutoff of 330 eV, coarse grids and a held total spin. Energies are single points at those structures, with a free spin and the program's search for lower electronic states, in r²SCAN, r²SCAN+rVV10 and PBEsol at 570 eV, and in HSE06 and DD-PBE0 at 510 eV. (The cutoffs are smooth, and the program's warnings quote their upper ends, 10% higher.) Another method may prefer another site, spin or path than r²SCAN's. DD-PBE0 is PBE0 with 1/ε∞ of exact exchange, here 0.4. A full shell with a wide gap was tested for a magnetic state only in r²SCAN. There is no spin–orbit coupling, and no thermal or zero-point term. A cell's highest filled and lowest empty Kohn–Sham levels are given where they lie at the guest, shifted for its images, which can put them outside the gap.", "cells": "The film is modelled by 5 periodic cells, with no surface, which were chosen from 8 for a low energy and a wide gap. They were quenched from the melt, with springs to keep hot anions from pairing: 5 by the learned potential NEP89, under 1 GPa, at a median of about 9 K/ps. The learned potential PET-MAD-S 1.6 then annealed each briefly and kept whichever of 210 or more local disturbances lowered it, and r²SCAN+rVV10 relaxed it to zero stress. This record uses 2 of them.", "check_against_measurements": "This film and charge haven't been checked. In the method's main check, which it missed, singly charged ions' barriers in SiO₂ and As₂Se₃ were about a quarter too low. Six looser comparisons were from 56% too low to 31% too high, and four disputed or doubtful measurements were missed by factors of 2 to 9.", "known_errors": "Cells' barriers scatter by a median 21% of their mean. A missed chain leaves a barrier too high, and a missed site too low. Searched twice as hard from another seed, 11 barriers under 2.8 eV moved by a mean of 7% (37% at worst). Higher ones are usually too high: 11 moved by a mean of 12% (39% at worst), mostly downwards. The RPA, at r²SCAN's structures, differed from 113 full shells' barriers by a mean of 4%, and VASP's r²SCAN from 14 barriers by 1%. In cells four times as large, 9 barriers at charge +1 moved by a mean of 1.4%, and 3 other saddles weren't found again. Real films have rarer and deeper traps, and other defects, than a few small cells do.", "film_alone": {"atoms_in_a_cell": {"Mg": 22, "O": 66, "Si": 22}, "density_g_per_cm3": 2.81, "r²SCAN_permittivity_at_Γ_as_a_median_of_three_cells": {"static": 7.14, "optical": 2.53}, "gap_at_Γ_eV": {"r²SCAN": 4.49, "r²SCAN+rVV10": 4.39, "PBEsol": 3.8, "HSE06": 5.57, "DD-PBE0": 7.84}}, "definitions": "A cell's barrier is the highest top on the lowest chain of hops found that takes the guest from its lowest site to a site at least 10 Å away, and counts from the lowest site. The search, in r²SCAN, pulled the guest from the low sites in many directions, ran elastic bands between some of them, converged the saddles that mattered, and relaxed to both sides of each. The other methods were run only at the first site and r²SCAN's one or two highest tops, so they can miss their own highest. It's that atom's own barrier, with no field and no other defect. The charge is the whole cell's, and the barrier has no correction for its images. The film's strain energy is that of its atoms as they stand, with the guest taken away, over the untouched film. Its lasting change compares the last site with the first, each emptied and relaxed. Two of the film's atoms count as bonded up to 0.33 Å over their covalent radii's sum, unless both are Si, Ge, B or P and they share two or more N, O or C neighbours. A bond is listed as broken or made only if their distance also changes by over 0.5 Å, and a metal's contacts with metals, Si or Ge aren't listed.", "this_charge's_mean_energy_over_the_stablest_at_mid-gap_eV": {"r²SCAN": 0.07, "HSE06": 0.4}, "mean_barrier_eV": {"r²SCAN": 2.21, "r²SCAN+rVV10": 2.21, "PBEsol": 1.89, "HSE06": 2.14, "DD-PBE0": 2.1}, "methods_spread_percent_of_r²SCAN's": 14, "methods_agree_on_the_cells'_order": false, "rates": {"about": "log₁₀ of the rate a second of such a move, from each method's mean barrier, with an assumed prefactor of 10¹³ a second, no field, and the film and the charge unchanged. An error of 0.2 eV is 1.5 powers of ten at 400 °C.", "100 °C": {"r²SCAN": -16.8, "r²SCAN+rVV10": -16.8, "PBEsol": -12.5, "HSE06": -15.9, "DD-PBE0": -15.4, "r²SCAN's_slowest_and_fastest_cells": [-18.4, -15.3]}, "400 °C": {"r²SCAN": -3.5, "r²SCAN+rVV10": -3.5, "PBEsol": -1.2, "HSE06": -3.0, "DD-PBE0": -2.7, "r²SCAN's_slowest_and_fastest_cells": [-4.4, -2.7]}}, "by_cell": {"cell 1": {"search": "409 pulls and 19 bands met 114 sites and 24 converged saddles, in 13,542 force calls, of which the last 3,878 gained little or nothing. It had gone on from a lower site that was found after it first ended.", "barrier_eV": {"r²SCAN": 2.32, "r²SCAN+rVV10": 2.33, "PBEsol": 2.11, "HSE06": 2.17, "DD-PBE0": 2.06}, "r²SCAN": {"lowest_site": {"film's_bonds_changed": {"broken": {"Mg–O": 1}, "made": {"Mg–O": 1}}, "neighbours_Å": "O 2.05, O 2.16, O 2.31, Mg 2.79", "guest's_Bader_charge_e": 0.63, "cell's_moment_μB": 3.0, "guest's_Hirshfeld_moment_μB": 2.64, "highest_filled_level": {"over_the_film's_valence_edge_eV": 1.64, "share_on_the_guest": 0.88}, "lowest_empty_level": {"over_the_film's_valence_edge_eV": 3.17, "share_on_the_guest": 0.84}, "film's_strain_energy_eV": 1.13, "atoms_within_3.6_Å_of_the_guest_xyz": "O -1.59 -0.11 -1.29; O 1.82 0.99 0.62; O 0.92 -1.90 0.95; Mg 0.38 -0.11 -2.76; Mg 3.15 0.06 -0.56; Mg 0.25 -1.84 2.71; Si 1.73 2.49 1.32; O 1.09 -0.09 3.15; O 0.21 3.04 1.36; Si -2.49 1.13 -1.97; O 2.36 -0.16 -2.42; Si 1.89 -2.93 0.23; O -1.77 -1.98 2.35"}, "highest_top": {"distance_from_the_lowest_site_Å": 10.0, "film's_bonds_changed_since_then": {"broken": {"Mg–O": 5}, "made": {"Mg–O": 3}}, "neighbours_Å": "O 2.25, O 2.29, O 2.32, O 2.33", "guest's_Bader_charge_e": 0.68, "cell's_moment_μB": 3.0, "guest's_Hirshfeld_moment_μB": 2.57, "highest_filled_level": {"over_the_film's_valence_edge_eV": 2.31, "share_on_the_guest": 0.67}, "lowest_empty_level": {"over_the_film's_valence_edge_eV": 3.68, "share_on_the_guest": 0.54}, "film's_strain_energy_eV": 2.02, "atoms_within_3.6_Å_of_the_guest_xyz": "O -1.04 1.95 0.39; O 1.24 -1.31 -1.40; O 1.52 1.51 0.90; O -1.57 -1.68 -0.41; O -1.07 1.05 -2.28; Si 0.36 2.65 0.86; Mg -1.04 -1.26 -2.29; Si 2.25 -1.71 -0.20; Si -2.83 -0.92 0.27; O -2.36 -0.44 1.78; O 1.34 -2.62 0.89; O -3.13 0.48 -0.49; O 3.12 -0.63 0.64; Mg -2.12 2.32 -1.27; Mg 2.43 0.58 2.38; Mg -0.81 -3.32 0.47"}, "hops": [{"top_eV": 0.34, "neighbours_at_the_top_Å": "O 1.99, O 2.10", "next_site_eV": 0.17, "neighbours_there_Å": "O 2.01, O 2.09, Mg 3.45", "guest_moves_Å": 0.3, "film's_largest_move_Å": 1.5, "lesser_sites_passed": 2}, {"top_eV": 2.09, "top_is": "the highest point of a pull or a band, as no saddle converged", "neighbours_at_the_top_Å": "O 2.34, O 2.36, O 2.38, O 2.60, Mg 2.67", "next_site_eV": 0.81, "neighbours_there_Å": "O 2.27, O 2.27, O 2.41, O 2.54, O 2.57", "guest_moves_Å": 4.6, "film's_largest_move_Å": 0.9, "lesser_sites_passed": 1}, {"top_eV": 1.51, "neighbours_at_the_top_Å": "O 2.14, O 2.24, O 2.43, O 2.71, O 2.71", "next_site_eV": 0.75, "neighbours_there_Å": "O 2.15, O 2.30, O 2.33, O 2.58", "guest_moves_Å": 2.9, "film's_largest_move_Å": 0.8}, {"top_eV": 2.32, "neighbours_at_the_top_Å": "O 2.25, O 2.29, O 2.32, O 2.33", "next_site_eV": 2.07, "neighbours_there_Å": "O 2.12, O 2.29, O 2.38, O 2.45, O 2.66, Mg 2.88", "guest_moves_Å": 5.6, "film's_largest_move_Å": 2.7, "lesser_sites_passed": 4}], "film's_bonds_changed_at_the_end": {"broken": {"Mg–O": 5}, "made": {"Mg–O": 3}}, "lasting_change_in_the_film_eV": 1.17}}, "cell 2": {"search": "262 pulls and 7 bands met 99 sites and 21 converged saddles, in 8,413 force calls, of which the last 3,761 gained little or nothing.", "barrier_eV": {"r²SCAN": 2.1, "r²SCAN+rVV10": 2.08, "PBEsol": 1.67, "HSE06": 2.1, "DD-PBE0": 2.14}, "r²SCAN": {"lowest_site": {"film's_bonds_changed": {"broken": {"Mg–O": 8}, "made": {"Mg–O": 6}}, "neighbours_Å": "O 2.19, O 2.31, O 2.56, Mg 3.16", "guest's_Bader_charge_e": 0.73, "cell's_moment_μB": 3.0, "guest's_Hirshfeld_moment_μB": 2.7, "highest_filled_level": {"over_the_film's_valence_edge_eV": 2.04, "share_on_the_guest": 0.85}, "lowest_empty_level": {"over_the_film's_valence_edge_eV": 3.37, "share_on_the_guest": 0.56}, "film's_strain_energy_eV": 0.38, "atoms_within_3.6_Å_of_the_guest_xyz": "O -0.77 0.36 2.01; O 1.12 -0.33 -1.99; O 2.21 -1.31 0.02; O -1.63 -1.77 -1.56; O 2.21 1.99 -0.36; O -1.12 -2.24 1.71; Si 2.56 -0.83 -1.51; O -1.44 2.15 -1.78; Si -1.68 -0.86 2.51; Mg -2.52 -1.90 0.21; Si 1.46 3.12 0.54; O 1.00 2.68 2.01; Mg 0.36 0.51 -3.54"}, "highest_top": {"distance_from_the_lowest_site_Å": 7.2, "film's_bonds_changed_since_then": {"broken": {"Mg–O": 3}, "made": {"Mg–O": 6}}, "neighbours_Å": "O 2.01, O 2.04, O 2.45, Mg 2.99", "guest's_Bader_charge_e": 0.69, "cell's_moment_μB": 3.0, "guest's_Hirshfeld_moment_μB": 2.57, "highest_filled_level": {"over_the_film's_valence_edge_eV": 0.76, "share_on_the_guest": 0.78}, "lowest_empty_level": {"over_the_film's_valence_edge_eV": 2.28, "share_on_the_guest": 0.8}, "film's_strain_energy_eV": 0.81, "atoms_within_3.6_Å_of_the_guest_xyz": "O 0.36 1.80 -0.84; O -0.48 -1.80 0.84; O -1.55 -1.26 -1.41; Si -0.56 -1.04 2.35; O -1.81 0.02 2.25; O 0.75 -0.15 2.80; Si -1.43 -2.50 -0.34; Mg 2.56 -0.31 1.52; Si 1.16 2.81 0.20; Si -0.35 1.87 -2.38; O -0.31 0.38 -3.06; O 2.29 1.88 0.95; Si -1.25 -0.97 -3.01; O -1.93 2.02 -2.00"}, "hops": [{"top_eV": 0.4, "neighbours_at_the_top_Å": "O 2.30, O 2.32, O 2.42", "next_site_eV": 0.03, "neighbours_there_Å": "O 2.37, O 2.38, O 2.42, O 2.42", "guest_moves_Å": 3.3, "film's_largest_move_Å": 0.7, "lesser_sites_passed": 1}, {"top_eV": 0.35, "neighbours_at_the_top_Å": "O 2.13, O 2.45", "next_site_eV": -0.01, "neighbours_there_Å": "O 2.11, O 2.27, O 2.48, O 2.65", "guest_moves_Å": 4.1, "film's_largest_move_Å": 0.6, "lesser_sites_passed": 5}, {"top_eV": 0.44, "top_is": "the highest point of a pull or a band, as no saddle converged", "neighbours_at_the_top_Å": "O 2.12, O 2.37, O 2.39", "next_site_eV": 0.22, "neighbours_there_Å": "O 2.06, O 2.26, Mg 3.19", "guest_moves_Å": 2.7, "film's_largest_move_Å": 0.1, "lesser_sites_passed": 1}, {"top_eV": 0.62, "neighbours_at_the_top_Å": "O 2.14, O 2.42, O 2.59, Mg 2.80", "next_site_eV": 0.19, "neighbours_there_Å": "O 1.97, O 2.09, O 2.56, Mg 2.69", "guest_moves_Å": 3.2, "film's_largest_move_Å": 1.0}, {"top_eV": 0.9, "neighbours_at_the_top_Å": "O 2.21, O 2.27, O 2.43, Mg 2.89", "next_site_eV": 0.59, "neighbours_there_Å": "O 2.37, O 2.39, O 2.40, O 2.57, O 2.57, Mg 2.81", "guest_moves_Å": 1.6, "film's_largest_move_Å": 0.9}, {"top_eV": 2.1, "neighbours_at_the_top_Å": "O 2.01, O 2.04, O 2.45, Mg 2.99", "next_site_eV": -0.01, "neighbours_there_Å": "O 2.11, O 2.27, O 2.48, O 2.65", "guest_moves_Å": 4.6, "film's_largest_move_Å": 0.2}], "film's_bonds_changed_at_the_end": {"broken": {"Mg–O": 2}, "made": {"Mg–O": 5}}, "lasting_change_in_the_film_eV": -0.05}}}, "doubts": ["Some of these results are doubtful; see the notes after them."], "notes_on_the_results": {"doubts": ["At the highest top in cell 1, the state in PBEsol has a moment of about 1 μB, but the structure was found with 3.", "In cell 1 the guest leaves the film damaged, so a lower way probably exists, which may be a collective one."]}, "run_times": ["further relaxations at one charge, in r²SCAN at the searches' cutoff, in our DFT code, 2 runs (111 atoms): 171 to 177 s each on one H200.", "a stretch of the search for hops, in r²SCAN at the searches' cutoff, in our DFT code, 2 runs (111 atoms): 2,096 to 2,567 s each on one H200.", "bands that could complete a lower chain, in r²SCAN at the searches' cutoff, in our DFT code, 2 runs (111 atoms): 54 to 91 s each on one H100.", "relaxations of the film with the guest taken out, in r²SCAN at the searches' cutoff, in our DFT code, 3 runs (110 atoms): 176 to 193 s each on 4 vCPUs (AMD EPYC, AMD EPYC 9755).", "single points in r²SCAN, with the search for lower states, in our DFT code, 9 runs (110 to 111 atoms): 56 to 1,039 s each on 8 vCPUs (AMD EPYC, AMD EPYC 9755).", "a stretch of the search for hops, in r²SCAN at the searches' cutoff, in our DFT code (111 atoms): 2,024 s on one H100.", "single points in r²SCAN, then r²SCAN+rVV10, then PBEsol, with the search for lower states, in our DFT code, 4 runs (111 atoms): 235 to 488 s each on 8 vCPUs (AMD EPYC, AMD EPYC 9755).", "single points in HSE06, then DD-PBE0, with the search for lower states, in our DFT code (111 atoms): 56 s on one H100.", "single points in HSE06, then DD-PBE0, with the search for lower states, in our DFT code, 3 runs (111 atoms): 38 to 47 s each on one H200."]}